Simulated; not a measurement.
{"formula": "Ta3Mn2", "space_group": "P4/mmm", "property": "relaxed structure and formation energy", "method": {"name": "r²SCAN", "program": "our DFT code", "known_error": "On alloys and other crystals with few anions or none in our tests, it missed measured formation enthalpies by 0.05 eV per atom and volumes by 1.5% on average. Its competing phases and elements may have used any of our builds. Put on one zero, their energies agreed within 0.13 meV per atom in nine of ten, but about one magnetic run in fifty ended in another state."}, "notes": ["A learned potential took the relaxation's first steps, and DFT finished it. No distortion of lower symmetry was looked for, except any that an order of spins or orbitals brings, so the crystal may be unstable against one.", "The values with spin–orbit coupling rest on a further run, with no atom moved. All the others leave it out. In our tests on six compounds, our DFT code and VASP differed by 0.01 eV per atom on average in the coupling's effect on the formation energy.", "The hull is built from a list of measured and predicted phases of these elements, in the same method. Most of those were relaxed by a learned potential and then loosely by DFT, which in a few left the potential's cell as it was.", "In our tests the cohesive energies of 22 transition metals missed by 0.4 eV per atom on average, and a compound carries its elements' errors in proportion.", "The states at the Fermi level are averaged over about 0.1 eV.", "A label such as Ta1 counts that element's sites, in the structure's order.", "The formation energy is relative to bcc Ta and antiferromagnetic δ-Mn (lower in r²SCAN than its usual form).", "Our list of phases has no other structure of this formula, so none was compared."], "values": {"formation_energy_eV_per_atom": -0.083, "energy_above_hull_meV_per_atom": 24, "cohesive_energy_eV_per_atom": 6.15, "band_gap_eV": 0.0, "states_at_fermi_level_per_eV_per_atom": 0.34, "unenhanced_sommerfeld_coefficient_mJ_per_K2_per_mol_of_atoms": 0.8, "density_g_per_cm3": 14.5, "volume_Å3_per_atom": 14.95, "magnetic_order": "none", "formation_energy_with_spin_orbit_eV_per_atom": -0.096, "band_gap_with_spin_orbit_eV": 0.0, "states_at_fermi_level_with_spin_orbit_per_eV_per_atom": 0.33, "dimensions_of_bonding": 3, "is_polar": false, "nearest_neighbours_Å": {"Ta–Mn": 2.64, "Ta–Ta": 2.87}, "neighbours": {"Ta1": "8 Mn at 2.65 Å and 6 Ta (2 at 3.03 and 4 at 3.07 Å)", "Ta2": "12 Ta (8 at 2.87 and 4 at 3.07 Å) and 2 Mn at 3.38 Å", "Ta3": "8 Mn (4 at 2.64 and 4 at 2.66 Å) and 6 Ta (2 at 3.03 and 4 at 3.07 Å)", "Ta4": "4 Mn at 2.64 Å and 9 Ta (4 at 2.87, 1 at 3.03 and 4 at 3.07 Å)", "Mn1": "8 Ta (4 at 2.64 and 4 at 2.65 Å) and 6 Mn (2 at 3.04 and 4 at 3.07 Å)", "Mn2": "9 Ta (4 at 2.64, 4 at 2.66 and 1 at 3.38 Å) and 5 Mn (1 at 3.04 and 4 at 3.07 Å)"}, "lowest_mixture_of_other_formulas": [{"formula": "TaMn", "space_group": "Pm-3m", "share_of_atoms": 0.8, "formation_energy_eV_per_atom": -0.131, "structure_is_by_analogy": true}, {"formula": "Ta", "space_group": "P-42_1m", "share_of_atoms": 0.2, "formation_energy_eV_per_atom": -0.01, "lies_below_the_elements_reference": true, "structure_is_from": "the Materials Project"}], "energy_above_that_mixture_meV_per_atom": 24}, "structure": {"cell": {"a": 3.068, "c": 15.88}, "sites": [["Ta", "1a", 0, 0, 0], ["Ta", "1d", 0.5, 0.5, 0.5], ["Ta", "2g", 0, 0, 0.1907], ["Ta", "2g", 0, 0, 0.3817], ["Mn", "2h", 0.5, 0.5, 0.0957], ["Mn", "2h", 0.5, 0.5, 0.2872]], "relaxed_in": "r²SCAN", "before_relaxation": {"source": "a calculated one, made by putting other elements into a structure from the Materials Project or the Crystallography Open Database and relaxing it with the learned potential PET-OMat", "space_group": "P4/mmm", "cell": {"a": 3.083, "c": 15.966}, "sites": [["Ta", "1a", 0, 0, 0], ["Ta", "1d", 0.5, 0.5, 0.5], ["Ta", "2g", 0, 0, 0.1907], ["Ta", "2g", 0, 0, 0.3817], ["Mn", "2h", 0.5, 0.5, 0.0957], ["Mn", "2h", 0.5, 0.5, 0.2871]]}}, "notes_on_the_results": {"notes": ["The relaxed crystal is itself among the listed phases, one from Alexandria.", "No lower state came from starting with parallel or opposed spins."]}, "run_times": {"relaxation_and_ground_state": ["The learned potential PET-OMat, first guess at the structure, which DFT may not use (10 atoms): 14 s on 4 vCPUs (AMD EPYC).", "Our DFT code, r²SCAN single point, 15 runs (10 atoms): from 10 s (256 k-points, light settings) to 37 s (256 k-points, spin-polarised, light settings) on 4 vCPUs (AMD EPYC), summing to 5.7 min.", "Our DFT code, r²SCAN single point, 13 runs (20 atoms, 128 k-points, spin-polarised, light settings): 12 to 19 s each on 16 vCPUs (AMD EPYC), summing to 3.3 min.", "Our DFT code, r²SCAN relaxation, 8 runs (10 atoms): from 9 s (288 k-points, 4 steps) to 36 s (256 k-points, spin-polarised, 8 steps) on 16 vCPUs (AMD EPYC), summing to 3.2 min.", "Our DFT code, r²SCAN single point (10 atoms, 256 k-points, spin-polarised, light settings): 45 s on 4 vCPUs (AMD EPYC).", "Our DFT code, r²SCAN single point with band energies (10 atoms, 324 k-points, bands at 162 k-points): 9 s on 16 vCPUs (AMD EPYC).", "Our DFT code, r²SCAN single point with density of states (10 atoms, 162 k-points, 1,296-point k-mesh for the density of states): 21 s on 4 vCPUs (AMD EPYC).", "Our DFT code, r²SCAN+SOC single point with density of states (10 atoms, 162 k-points, 1,296-point k-mesh for the density of states): 27 s on 16 vCPUs (AMD EPYC).", "Together these used 2.3 vCPU-hours."]}}